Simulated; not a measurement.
{"formula": "Tm2Ti2O7", "space_group": "Fd-3m", "property": "point defect", "of": {"defect": "interstitial H"}, "method": {"name": "HSE06 supercell at one k-point, with the atoms held where r²SCAN left them after a search in PBEsol, and corrected for its size", "program": "VASP 6.6.1, with our DFT code for the band gap and the permittivities, and pydefect 0.10.1 for the correction", "known_error": "Hydrogen's levels were 0.09 eV from measured ones on average in eight semiconductors, though in wide gaps it came out deep where a shallow state is also seen."}, "notes": ["Charges from +1 to −3 were calculated, in a supercell of 88 atoms whose images lie 10.0 Å apart. There, at one mean-value k-point, away from Γ, VASP relaxed 18 defect structures with PBEsol, and then, with r²SCAN, the best at each charge that the defect held. A relaxation stops, often at its first step in the second functional, once it is predicted to gain under 4 meV more in the first or 8 meV in the second, and that gain is counted. One that runs out of steps may have up to 50 meV left. The size correction (after Kumagai and Oba) uses a static permittivity of over 200.", "The study in r²SCAN has these doubts. A charge more negative than −1 would be unusual for this defect, and isn't counted. Its last electrons may be trapped on the host's atoms beside it. Whether a charge more negative than −1 is stable isn't known, since that turns on an energy that this method can't give. The hybrid ran only on its structures, so a level beside a charge of −3 isn't settled here either.", "Only its likeliest places were calculated, so a lower one may have been missed. Only the nearest neighbours are listed, so longer bonds may be left out.", "In such a compound of Ti, HSE06's gap may be too wide as well as too narrow, and the levels' depths err with it.", "The remaining notes are on the crystal's structure and ground state.", "A real form can lie above another if it is made at high pressure or temperature. DFT can also misrank two forms, as r²SCAN puts rutile above anatase, and hcp Co above bcc.", "Tm is calculated as trivalent, with its 4f electrons held in the core, so their moment and levels are left out. Its PAW file is pslibrary's, regenerated with an added f projector that was set by agreement with VASP.", "Tm's empty 4f level may really lie below the conduction band, and narrow the gap.", "The gap in r²SCAN is usually too narrow, unless a real 4f level lies inside it."], "caution": "Some of these results are doubtful; see the notes after them.", "values": {"host_band_gap_eV": 4.41, "stable_charges": [1, -1], "further_charges_may_be_stable": true, "transition_levels": [{"charges": "+1/-1", "above_valence_band_eV": 3.51, "below_conduction_band_eV": 0.9}]}, "structure": {"origin_choice": 2, "cell": {"a": 9.996}, "sites": [["Tm", "16c", 0, 0, 0], ["Ti", "16d", 0.5, 0.5, 0.5], ["O", "8a", 0.125, 0.125, 0.125], ["O", "48f", 0.4176, 0.125, 0.125]], "relaxed_in": "r²SCAN", "starting_structure": "a calculated one from the Materials Project"}, "ground_state": {"method": "r²SCAN", "program": "our DFT code", "energy_above_hull_meV_per_atom": 16, "magnetic_order_without_4f_moments": "none"}, "notes_on_the_results": {"notes": ["VASP then ran HSE06 on six of the defect's structures and on the perfect cell, with the atoms held. Those are the states that were stable in r²SCAN or might become so, and the hybrid hasn't tested any other charge. The valence-band top is the perfect cell's highest level, moved by r²SCAN's step from its k-point to the true top, and the gap of 4.4 eV is HSE06's by our DFT code. The 4f electrons of Tm are held in the core, so any band edge, level or trapping that they would bring is left out.", "As the Fermi level rises through the gap, the defect's charge seems to go from +1 to −1, then −3. (+1/−1) lies 3.51 eV above the valence-band top and 0.90 eV below the conduction-band bottom. It takes more than one electron at once (negative U), and there the charge 0 lies 0.30 eV higher. (−1/−3) isn't settled, and came out 3.77 eV above the valence-band top and 0.64 eV below the conduction-band bottom. It takes more than one electron at once (negative U), and there the charge −2 lies 0.15 eV higher.", "Counting from the valence-band top, the study from r²SCAN's energies, in the same gap, has (+1/−1) at 3.29 eV; (−1/−3) at 3.66 eV. Not all of that study's levels are settled.", "At a charge of +1, it has 1 O at 0.98 Å. At a charge of −1, it has 4 Ti at 2.00 to 2.04 Å and 6 O at 2.22 Å. At a charge of −3, it has 3 Ti at 1.91 Å and 5 O at 2.15 to 2.31 Å.", "The remaining notes are on the crystal's structure and ground state.", "The crystal lies 16 meV per atom above another structure of this formula, one from the Materials Project in space group P2_1."]}, "run_times": {"this_property": ["Our DFT code, r²SCAN single point (22 atoms, 4×4×4 k-mesh): 8 s on 4 vCPUs (AMD EPYC).", "Our DFT code, HSE06 single point with band energies (22 atoms, 3×3×3 k-mesh, bands at 1 k-point): 32 s on 16 vCPUs (AMD EPYC).", "Our DFT code, r²SCAN single point with band energies (22 atoms, 4×4×4 k-mesh, bands at 4 k-points): 5 s on 4 vCPUs (AMD EPYC).", "Our DFT code, r²SCAN DFPT Γ-point phonons, permittivity and Born charges with their ground state (22 atoms, 4×4×4 k-mesh, 6×6×6 k-mesh for the field's response in a reduced basis): 6.0 min on 16 vCPUs (AMD EPYC).", "pydefect, finite-size charge corrections, 31 runs: 2 to 6 s each on 4 vCPUs, summing to 82 s.", "Its runs, timed or not, include those on the perfect crystal, and the semilocal search for the defect's structures."]}}